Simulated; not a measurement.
{"step": "cyclo[C(CH3)(SiI2)CHCHCHCH]* → (MeCp)* + SiI2*", "abbreviations": {"MeCp": "methylcyclopentadienyl, C6H7"}, "face": "PtSi(011)", "about": "Part of a network of reactions for the thermal atomic layer deposition of PtSi on itself. The slab was cut from the crystal at rev-vdW-DF2's lattice (a = 5.657, b = 3.626, c = 5.967 Å), and is 8.2 Å thick, with its lowest 50% of atoms held and Si outermost. In rev-vdW-DF2 it had the lowest surface energy of 37 endings of 9 low-index faces that aren't polar, each in its smallest cell, at chemical potentials midway between those of the film's equilibria with its two neighbouring solids. In rev-vdW-DF2's tests of this slab with Cl, CO and an adatom, a finer k-mesh than the energies' moved an energy of adsorption by up to 0.02 eV (1.4%), and more held layers by 0.11 eV (9.7%), where the percentages are of those energies' mean size.", "method": "Plane-wave PAW DFT in our DFT code. rev-vdW-DF2 made the structures and vibrations, from starts that learned potentials proposed, and r²SCAN+rVV10, optB88-vdW and RPBE are single points on those structures. optB88-vdW is close kin to rev-vdW-DF2, so their agreement shows little, and RPBE has no dispersion, so it binds large fragments too weakly. A star marks what is adsorbed. Each fragment is alone in its cell on a clean face, where a film that grows is crowded and rough. Energies are electronic, with no zero-point energy unless they say so. The slab is Pt48Si48, with its lowest 48 atoms held, in a cell of 1.58 nm² by 25 Å, with a dipole correction. Its k-mesh is 2×2 shifted for structures and 2×2 shifted for energies, which are extrapolated from a Gaussian smearing of 0.2 eV. Each energy had a search for lower electronic states. rev-vdW-DF2's also tested for a magnet, and the other methods have spin only where it found one. Wavenumbers are with the slab held still, so by the reduced mass the stretch of a bond to one of its atoms is too low, by up to about half where that atom is much the lighter. Reactants and products are each at their lowest found, and apart, from runs that aren't among those timed here. Atoms count as bonded within 1.22 times the sum of their covalent radii plus 0.1 Å, and hollows of different stacking aren't told apart.", "search": "The learned potential PET-MAD began 18 scans and 40 guesses with the bonds half made, and refined the lowest, which it also tried at 24 other places. Another learned potential climbed from 32 copies of the lowest tops. DFT tried 2 of the lowest paths, and a lower one may exist. Moves between sites and conformers are taken to be faster than the step. One calculator jumped between all these structures, which is the likely cause of any warning on its trajectory's energy.", "known_errors": ["Against 15 barriers of small molecules on Ru, Rh, Ir and NiAl, derived from measurements (three are those of functionals that match molecular beams, one of them RPBE), the mean absolute error was 0.41 eV (46% of the mean size) in rev-vdW-DF2, 0.50 (55%) in r²SCAN+rVV10, 0.35 (39%) in optB88-vdW and 0.16 (18%) in RPBE. On average rev-vdW-DF2 put the 7 from the gas 0.56 eV (77%) too low, the 5 splittings on the surface 0.29 eV (31%) too low and the 3 recombinations 0.28 eV (22%) too high. In rev-vdW-DF2, 29 differences between them of over 0.2 eV (0.87 on average) were 58% off, and 86% had the right sign. So rev-vdW-DF2 missed our pass mark (0.2 eV and 25%, with differences under 50% off and 85% right in sign). RPBE met it. Trends between faces are barely tested. No measured case had a halogen, a precursor or a large ligand, or was on Mo or a silicide.", "A random 162 steps were searched again on PET-MAD alone, about three times as hard and from another seed. In rev-vdW-DF2 its top was over 0.1 eV lower (about 14% of a typical barrier) in 24, and that much higher in 11. Only 10 of the lower ones were converged saddles that lead to the products, and those were at most 0.5 eV lower.", "As a test of the program alone, VASP made r²SCAN+rVV10 single points on the same structures for 1099 steps of smaller fragments without spin. Its barriers differed from our DFT code's by a mean 0.004 eV (0.6% of their mean size), and by at most 0.03."], "outcome": "The top is a saddle that was converged on DFT's forces, with a negative curvature along its mode. DFT relaxations from its two sides gave the structures before and after it. Those could stop at 0.05 eV/Å, so either may be a shelf and no true minimum.", "top_above_the_reactants_eV": {"rev-vdW-DF2": 1.33, "r²SCAN+rVV10": 1.52, "optB88-vdW": 1.35, "RPBE": 1.34, "range": "0.19 eV, 14% of their mean size (0.19 eV without RPBE)"}, "reaction_energy_eV": {"rev-vdW-DF2": 0.33, "r²SCAN+rVV10": 0.41, "optB88-vdW": 0.36, "RPBE": -0.08, "range": "0.49 eV, 166% of their mean size (0.08 eV without RPBE)", "signs": "differ, but only by RPBE's"}, "rates": {"about": "By transition-state theory, at kT/h over the highest in free energy of the top and the two sides, with no tunnelling, diffusion or count of equivalent paths. Where two fragments meet, a constant is per site, and is to be multiplied by both coverages. The adsorbate's atoms vibrate harmonically on a rigid slab, with imaginary modes and those under 50 cm⁻¹ raised to that, which understates the entropy of what is loosely bound.", "°C": [200, 300, 400], "forward": {"rev-vdW-DF2_zero_point_change_to_the_top_eV": -0.06, "rev-vdW-DF2_prefactor_over_the_top_at_300_°C_per_s": "3.3e+13", "log10_rate_constant_per_s": {"rev-vdW-DF2": [-0.1, 2.4, 4.1], "r²SCAN+rVV10": [-2.1, 0.7, 2.7], "optB88-vdW": [-0.3, 2.2, 3.9], "RPBE": [-0.1, 2.3, 4.1], "range": [2.0, 1.7, 1.4], "range_without_RPBE": [2.0, 1.7, 1.4]}}, "backward": {"rev-vdW-DF2_zero_point_change_to_the_top_eV": -0.02, "rev-vdW-DF2_prefactor_over_the_top_at_300_°C_per_s": "3.4e+12", "log10_rate_constant_per_s": {"rev-vdW-DF2": [2.1, 3.9, 5.2], "r²SCAN+rVV10": [0.8, 2.9, 4.4], "optB88-vdW": [2.1, 4.0, 5.3], "RPBE": [-2.3, 0.3, 2.1], "range": [4.4, 3.7, 3.2], "range_without_RPBE": [1.3, 1.1, 0.9]}}}, "in_rev-vdW-DF2": {"apart": {"cyclo[C(CH3)(SiI2)CHCHCHCH]*": "Si to 1 Pt; I to 1 Si; C to 1 Si (×2)", "(MeCp)*": "C to 1 Si (×2); C to 1 Pt", "SiI2*": "Si to 2 Pt and 1 Si"}, "along_the_path": {"before": {"eV_against_the_top_on_the_structures_mesh": -1.32, "parting_C5–Si6_Å": 1.91, "bonded": "Si to 1 Pt; I to 1 Si; C to 1 Si (×2)"}, "top": {"eV_against_the_top_on_the_structures_mesh": 0.0, "parting_C5–Si6_Å": 2.94, "bonded": "Si to 2 Pt; I to 1 Si; C to 1 Si (×2)"}, "after": {"eV_against_the_top_on_the_structures_mesh": -0.68, "parting_C5–Si6_Å": 3.85, "bonded": "Si to 2 Pt; I to 1 Si; C to 1 Si"}}, "at_the_top": {"bonds_to_the_slab_Å": {"Si6–Pt(s)": [2.44, 2.44], "I7–Si(s)": [2.64], "C9–Si(s)": [2.01], "C15–Si(s)": [2.12]}, "own_bonds_Å": {"C1–C5": 1.49, "Si6–I7": 2.83, "Si6–I8": 2.61, "C5–C9": 1.49, "C9–C11": 1.5, "C11–C13": 1.35, "C5–C15": 1.47, "C13–C15": 1.49}, "bader_charge_e": -0.52, "bader_charges_e": {"C1": 0.03, "C5": -0.05, "Si6": 0.89, "I7": -0.32, "I8": -0.36, "C9": -0.51, "C11": -0.05, "C13": -0.04, "C15": -0.38}, "work_function_eV": {"clean": 5.07, "with_it": 4.42}, "d_band_centre_of_the_bonded_atoms_when_clean_eV": -3.4, "largest_move_of_a_slab_atom_Å": 0.18, "wavenumbers_cm-1": "140i 29 40 47 53 72 99 108 123 160 202 215 227 235 260 311 326 353 552 596 614 749 770 814 890 910 943 960 970 982 1004 1085 1113 1191 1202 1306 1315 1345 1420 1425 1526 2861 2964 2986 3018 3026 3089 3105", "structure_Å": "C1 0.00 0.00 3.61; H2 0.58 -0.37 4.48; H3 -0.27 1.04 3.83; H4 -0.91 -0.62 3.55; C5 0.86 -0.15 2.40; Si6 -1.14 1.47 0.98; I7 -3.49 0.72 2.37; I8 -0.37 3.53 2.39; C9 1.18 -1.53 1.93; H10 0.69 -2.33 2.51; C11 2.68 -1.52 1.89; H12 3.28 -2.41 1.72; C13 3.14 -0.25 1.98; H14 4.18 0.06 1.87; C15 2.01 0.72 2.09; H16 2.14 1.61 2.71; Pt(s) -2.20 2.34 -1.04; Pt(s) -0.11 0.30 -0.90; Si(s) -4.19 1.10 -0.15; Si(s) 0.68 -1.82 0.00; Si(s) 1.93 1.42 0.09"}}, "run_times": ["a search for a fragment's poses with the learned potential PET-MAD (112 atoms): 726 s on 16 vCPUs (AMD EPYC).", "a search for a step's saddles with the learned potential PET-MAD (112 atoms): 2,213 s on 16 vCPUs (AMD EPYC).", "rev-vdW-DF2 search for a saddle and its ends in our DFT code, with the learned potential PET-MAD choosing the steps (112 atoms): 1,264 s on 16 vCPUs (AMD EPYC).", "rev-vdW-DF2 relaxation of a slab in our DFT code (96 atoms): 43 s on 16 vCPUs (AMD EPYC).", "rev-vdW-DF2 single point on a slab in our DFT code, with a search for lower electronic states, 3 runs (96 to 112 atoms): 25 to 330 s each on 16 vCPUs (AMD EPYC).", "r²SCAN+rVV10 single point on a slab in our DFT code, with a search for lower electronic states, 2 runs (96 to 112 atoms): 137 to 229 s each on 16 vCPUs (AMD EPYC).", "optB88-vdW single point on a slab in our DFT code, with a search for lower electronic states, 2 runs (96 to 112 atoms): 42 to 81 s each on 16 vCPUs (AMD EPYC, Intel Xeon).", "RPBE single point on a slab in our DFT code, with a search for lower electronic states, 2 runs (96 to 112 atoms): 25 to 105 s each on 16 vCPUs (AMD EPYC, Intel Xeon).", "searches for saddles and their ends with a learned potential, and not DFT (112 atoms): 25 s on one shared H100.", "rev-vdW-DF2 force constants of an adsorbate by finite differences in our DFT code, 3 runs (112 atoms): 654 to 1,565 s each on 16 vCPUs (AMD EPYC, Intel Xeon)."]}